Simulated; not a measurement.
{"formula": "LuH2Br", "space_group": "R-3m", "property": "relaxed structure and formation energy", "method": {"name": "r²SCAN+rVV10", "program": "dft", "known_error": "On layered crystals in our tests, it missed measured formation enthalpies by 0.08 eV per atom and volumes by 1.9% on average. Its competing phases and elements may have used any of our builds. Put on one zero, their energies agreed within 0.13 meV per atom in nine of ten, but about one magnetic run in fifty ended in another state."}, "notes": ["A learned potential took the relaxation's first steps, and DFT finished it. No distortion of lower symmetry was looked for, except any that an order of spins or orbitals brings, so the crystal may be unstable against one.", "The hull is built from a list of measured and predicted phases of these elements, in the same method. Most of those were relaxed by a learned potential and then loosely by DFT, which in a few left the potential's cell as it was.", "The formation energy leaves out zero-point energy, which matters with so much hydrogen.", "A label such as H1 counts that element's sites, in the structure's order.", "The formation energy is relative to hcp Lu (ferromagnetic in r²SCAN+rVV10, unlike the real metal; the moments lower that metal by about 25 meV per Lu atom), H₂ molecules and solid Br₂.", "Our list of phases has no other structure of this formula, so none was compared.", "The gap in r²SCAN+rVV10 is typically 20 to 30% too narrow, by our tests."], "values": {"formation_energy_eV_per_atom": -1.204, "energy_above_hull_meV_per_atom": 0, "cohesive_energy_eV_per_atom": 3.89, "band_gap_eV": 1.8, "gap_is_direct": false, "least_direct_gap_eV": 2.17, "density_g_per_cm3": 7.36, "volume_Å3_per_atom": 14.49, "magnetic_order": "none", "dimensions_of_bonding": 2, "is_polar": false, "nearest_neighbours_Å": {"Lu–H": 2.1, "Lu–Br": 2.84}, "neighbours": {"Lu": "7 H (3 at 2.10, 1 at 2.13 and 3 at 2.30 Å) and 3 Br at 2.84 Å", "H1": "4 Lu (1 at 2.13 and 3 at 2.30 Å)", "H2": "3 Lu at 2.10 Å", "Br": "3 Lu at 2.84 Å"}, "shortest_distances_of_other_pairs_Å": {"Lu–Lu": 3.63}, "lowest_mixture_of_other_formulas": [{"formula": "LuH3", "space_group": "P-3c1", "share_of_atoms": 0.5, "formation_energy_eV_per_atom": -0.712, "structure_is_from": "the Materials Project"}, {"formula": "LuHBr2", "space_group": "P6_3/mmc", "share_of_atoms": 0.5, "formation_energy_eV_per_atom": -1.666, "structure_is_by_analogy": true}], "energy_above_that_mixture_meV_per_atom": -15}, "structure": {"cell": {"a": 3.632, "c": 30.444}, "sites": [["Lu", "6c", 0, 0, 0.1161], ["H", "6c", 0, 0, 0.186], ["H", "6c", 0, 0, 0.4554], ["Br", "6c", 0, 0, 0.2802]], "relaxed_in": "r²SCAN+rVV10", "before_relaxation": {"source": "a guess, made by putting other elements into another crystal's structure, and relaxing or resizing it with learned potentials", "space_group": "R-3m", "cell": {"a": 3.647, "c": 31.21}, "sites": [["Lu", "6c", 0, 0, 0.1169], ["H", "6c", 0, 0, 0.1853], ["H", "6c", 0, 0, 0.4567], ["Br", "6c", 0, 0, 0.2779]]}}, "notes_on_the_results": {"notes": ["Through its 7 H and 3 Br, Lu shares faces with 6 Lu, and edges with 3 Lu.", "The strongest bonds, judged by their lengths, form layers, and the shortest contact between those is Br–Br at 3.86 Å.", "The relaxed crystal is itself among the listed phases, one built by analogy with a form of TbH₂Br.", "No moments survive from a start with parallel spins.", "The band gap is indirect, from Γ to a point near k = (0.1, 0.1, 0). The least direct gap lies at Γ. Here k is in the reciprocal axes of the conventional cell."]}, "run_times": {"relaxation_and_ground_state": ["The learned potential PET-MAD, first guess at the structure, which DFT may not use (8 atoms): 13 s on 4 vCPUs (AMD EPYC).", "r²SCAN+rVV10 single point (8 atoms, 100 k-points, spin-polarised): 7 s on 4 vCPUs (AMD EPYC).", "r²SCAN+rVV10 relaxation (8 atoms, 100 k-points, 7 steps): 7 s on 4 vCPUs (AMD EPYC).", "r²SCAN+rVV10 relaxation (8 atoms, 432 k-points, 3 steps): 6 s on 16 vCPUs (AMD EPYC).", "r²SCAN+rVV10 single point with band energies, 2 runs (8 atoms, 100 k-points): 4 s (bands at 28 k-points) and 5 s (bands at 81 k-points) on 4 vCPUs (AMD EPYC).", "Together these used 4.0 vCPU-minutes."]}}